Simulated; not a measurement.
{"formula": "SrMg9Al3", "space_group": "C2/m", "property": "plasma frequency and Fermi velocity", "method": {"name": "r²SCAN", "program": "The DFT code and BoltzTraP2 26.3.1", "known_error": "In our tests on 28 metals, its plasma frequencies missed the measured ones by 13% in the median and were mostly too high, most of all in the magnets Fe and FeSn, at 1.7 and 2.6 times the measured."}, "notes": ["BoltzTraP2 interpolated the bands from 4599 irreducible k-points. The sums over the Fermi surface are at 300 K, without spin–orbit coupling. The plasma frequency is Drude's, unscreened. All electrons are taken to have one mean free path λ, which isn't calculated. Correlations that make electrons heavier are left out."], "values": {"plasma_frequency_eV": 4.63, "rms_fermi_velocity_1e5_m_per_s": 7.21, "resistivity_times_mean_free_path_1e-16_ohm_m2": 17.9, "lowest_plasma_frequency_eV": 4.0, "highest_plasma_frequency_eV": 5.51, "resistivity_times_mean_free_path_along_best_axis_1e-16_ohm_m2": 13.8, "resistivity_times_mean_free_path_along_worst_axis_1e-16_ohm_m2": 22.0}, "structure": {"cell": {"a": 5.739, "b": 14.306, "c": 7.709, "beta": 111.85}, "sites": [["Sr", "2a", 0, 0, 0], ["Mg", "2c", 0, 0, 0.5], ["Mg", "8j", 0.1044, 0.3893, 0.2154], ["Mg", "8j", 0.1767, 0.1784, 0.3496], ["Al", "2d", 0, 0.5, 0.5], ["Al", "4e", 0.25, 0.25, 0]], "relaxed_in": "r²SCAN", "starting_structure": "a calculated one from the Alexandria database"}, "ground_state": {"method": "r²SCAN", "program": "dft", "energy_above_hull_meV_per_atom": 20, "magnetic_order": "none"}, "notes_on_the_results": {"notes": ["The plasma frequency is 5.51 eV at 2° from a, 4.23 at 2° from the normal to the ab plane and 4.00 along b, with a root mean square of 4.63. On their own k-mesh, these sums have 0.36 states per eV and atom at the Fermi level.", "The resistivity times λ is 13.8 × 10⁻¹⁶ Ω m² along a, 20.0 normal to the ab plane and 22.0 along b, with a harmonic mean of 17.9."]}, "run_times": {"this_property": ["r²SCAN single point with band energies, 10 runs (13 atoms, 192 k-points): from 8 s (bands at 223 k-points) to 75 s (bands at 2,300 k-points) on 16 vCPUs, summing to 4.2 min.", "BoltzTraP2, band interpolation and Boltzmann transport, 4 runs (13 atoms, 6 bands): from 5 s (97 irreducible k-points) to 19 s (1,646 irreducible k-points) on 4 vCPUs (AMD EPYC), summing to 39 s.", "BoltzTraP2, band interpolation and Boltzmann transport (13 atoms, 6 bands, 4,599 irreducible k-points): 51 s on 32 vCPUs (AMD EPYC).", "Together these used 97 vCPU-minutes."]}}